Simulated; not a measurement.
{"formula": "LaMg9Ag2", "space_group": "I4_1/amd", "property": "Bader charges", "method": {"name": "r²SCAN, with Bader's analysis of the density", "program": "our DFT code", "known_error": "In our tests on over 100 crystals, our DFT code's and VASP's mean charges of an element differed by 0.01 e in the median, and by about 0.3 e at most, in perchlorates, where our DFT code's match a calculation with all the electrons."}, "notes": ["A Bader charge is not an oxidation state: in a salt it's usually smaller, and in an alloy it also counts how the atoms share the space.", "Our own script averages the atoms' charges, and gives any maximum of the density on a bond between two like atoms of a non-metal or metalloid to those atoms.", "Electrons between the atoms, as in an electride, count as an atom's unless the density has a maximum there."], "caution": "Some of these results are doubtful; see the notes after them.", "values": {"mean_charges_e": {"La": 1.22, "Mg": null, "Ag": -4.13}, "mean_basin_volumes_Å3": {"La": 30.4, "Mg": 12.8, "Ag": 56.0}, "electrons_outside_the_atoms_per_formula_unit": null}, "structure": {"origin_choice": 2, "cell": {"a": 11.956, "c": 7.618}, "sites": [["La", "4a", 0, 0.75, 0.125], ["Mg", "4b", 0, 0.25, 0.375], ["Mg", "32i", 0.1222, 0.0498, 0.1855], ["Ag", "8d", 0, 0, 0.5]], "relaxed_in": "r²SCAN", "starting_structure": "a calculated one from the Alexandria database"}, "ground_state": {"method": "r²SCAN", "program": "our DFT code", "energy_above_hull_meV_per_atom": 0, "magnetic_order": "none"}, "notes_on_the_results": {"notes": ["The density has maxima away from the nuclei, whose 1.49 electrons per formula unit belong to no atom.", "Some are so faint that a small change of the density could remove them. Mg has +0.95 e with them and about +0.78 without, so its charge is not settled.", "The basins leave out 5% of the cell, where the density is under 0.001 electrons per bohr³ or belongs to no atom."]}, "run_times": {"this_property": ["Our DFT code, r²SCAN single point with Bader charges (24 atoms, 180 k-points): 31 s on 16 vCPUs (AMD EPYC)."]}}